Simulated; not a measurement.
{"formula": "PtCrTiO6", "space_group": "P4_2nm", "property": "magnetic ground state among collinear orders", "method": {"name": "r²SCAN", "program": "dft", "known_error": "On oxides and halides that come out as metals without a U in our tests, it told rightly whether a magnet has a net moment or is an antiferromagnet in 25 of 44, and gave moments to 32 of 38 that have no magnetic order. Its competing phases and elements may have used any of our builds. Put on one zero, their energies agreed within 0.13 meV per atom in nine of ten, but about one magnetic run in fifty ended in another state."}, "notes": ["The moments are spins alone, and a site's is that within a sphere whose radius is about 0.4 of its atom's shortest bond.", "A label such as O1 counts that element's sites, in the structure's order.", "The values with spin–orbit coupling rest on a further run, with no atom moved and the spins started along c. All the others leave it out.", "The polarisation is averaged over about 0.1 eV.", "Without a U, r²SCAN can turn an insulating oxide or halide with moments into a metal.", "r²SCAN can give a metal moments that are too large, or that the real one lacks, and can choose the wrong order."], "caution": "Some of these results are doubtful; see the notes after them.", "values": {"magnetic_order": "ferromagnetic", "kind_of_order_is_decided_in_this_method": true, "net_moment_μB_per_formula_unit": 2.0, "magnetisation_T": 0.25, "site_moments_μB": {"Pt": -0.04, "Cr": 1.82, "Ti": 0.05, "O1": -0.03, "O3": -0.06}, "spin_polarisation_at_fermi_level_percent": 100, "whole_band_gap_of_the_insulating_spin_eV": 1.22, "with_spin_orbit": {"sizes_of_spin_moments_μB": {"Cr": 1.82}, "net_spin_moment_μB_per_formula_unit": 2.01}, "without_it_on_the_same_k_points": {"sizes_of_spin_moments_μB": {"Cr": 1.82}, "net_spin_moment_μB_per_formula_unit": 2.0}, "list_of_orders": [{"order": "parallel spins", "energy_meV_per_magnetic_atom": 0}, {"order": "spins opposed in none of the Cr–Cr pairs at 4.53 Å and half at 5.52 Å", "energy_meV_per_magnetic_atom": 10.9}, {"order": "spins opposed in half of the Cr–Cr pairs at 4.53 Å and half at 5.52 Å", "energy_meV_per_magnetic_atom": 15.5}, {"order": "spins opposed in none of the Cr–Cr pairs at 4.53 Å and all at 5.52 Å", "energy_meV_per_magnetic_atom": 22}, {"order": "spins opposed in all of the Cr–Cr pairs at 4.53 Å and half at 5.52 Å", "energy_meV_per_magnetic_atom": 26}]}, "structure": {"cell": {"a": 4.529, "c": 8.999}, "sites": [["Pt", "2a", 0, 0, 0], ["Cr", "2a", 0, 0, 0.3352], ["Ti", "2a", 0, 0, 0.6659], ["O", "4c", 0.1938, 0.1938, 0.1733], ["O", "4c", 0.1913, 0.1913, 0.5008], ["O", "4c", 0.2032, 0.2032, 0.8295]], "relaxed_in": "r²SCAN", "starting_structure": "a calculated one from the Alexandria database"}, "ground_state": {"method": "r²SCAN", "program": "dft", "energy_above_hull_meV_per_atom": 25}, "notes_on_the_results": {"notes": ["By their coarse meshes of k-points, the list's energies can be several meV off.", "This is the lowest state found from 16 collinear starts. The list's distances and energies, per Cr, are from rougher runs with fewer k-points, on the structure relaxed from parallel spins. With the two compared states relaxed and with the full k-points, the best other state of short period (spins opposed in none of the pairs at 4.53 Å and all at 5.52 Å) lies 21 meV per Cr higher. An order that turns over less often, as with two layers up and two down, or unevenly, as with one spin in four, lies closer to parallel spins, at +10.6 meV per Cr with the full k-points, but isn't counted as the best other state. At least one more order whose period is longer than the shortest in its direction lies closer too, and isn't counted either. The list leaves out further states, from +36 up.", "It is a half-metal, with its gap in the minority spin."]}}